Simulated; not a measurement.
{"formula": "RbGa3P6O20", "space_group": "C222_1", "property": "effective masses", "method": {"name": "r²SCAN without spin–orbit coupling or phonons, as the bare bands' conductivity masses, averaged over each edge's carriers at 300 K", "program": "The DFT code and BoltzTraP2 26.3.1", "known_error": "We have no test on bands as narrow as its holes', whose masses depend strongly on the functional, and whose real carriers often hop as small polarons, while in our tests the electrons' masses of 12 semiconductors were 8% off HSE06's."}, "notes": ["A carrier's mass is the harmonic mean over directions.", "The distance to the next band is the least at one k-point, among the states within 0.1 eV of the edge.", "Values are capped at 50 mₑ. A heavier mass is only rough, and the interpolation's noise can make it far too light.", "Coordinates of k are in the reciprocal axes of the conventional cell.", "The remaining notes are on the crystal's structure and ground state.", "The gap in r²SCAN is typically 20 to 30% too narrow, by our tests."], "values": {"electron_mass_mₑ": 0.56, "electron_masses_by_direction_mₑ": {"along c": 0.55, "along b": 0.56, "along a": 0.57}, "electron_density_of_states_mass_mₑ": 0.55, "effective_density_of_conduction_states_at_300_K_per_cm3": 1e+19, "conduction_bottom_at": "Γ", "distance_to_the_next_conduction_band_eV": 0.73, "hole_mass_mₑ": 10, "hole_masses_by_direction_mₑ": {"along a": 5.1, "along c": 11, "along b": "over 50"}, "hole_density_of_states_mass_mₑ": 11, "effective_density_of_valence_states_at_300_K_per_cm3": 9e+20, "valence_top_at": "zone-boundary point k = (0, 1, 0)", "distance_to_the_next_valence_band_eV": 0.0}, "structure": {"cell": {"a": 10.017, "b": 13.104, "c": 12.081}, "sites": [["Rb", "4a", 0.0282, 0, 0], ["Ga", "4a", 0.6363, 0, 0], ["Ga", "4b", 0, 0.2554, 0.25], ["Ga", "4b", 0, 0.7948, 0.25], ["P", "8c", 0.055, 0.2949, 0.512], ["P", "8c", 0.2305, 0.3632, 0.6832], ["P", "8c", 0.2385, 0.4358, 0.2234], ["O", "8c", 0.0152, 0.2085, 0.5882], ["O", "8c", 0.0351, 0.3878, 0.9776], ["O", "8c", 0.0802, 0.2585, 0.3965], ["O", "8c", 0.1215, 0.1451, 0.1993], ["O", "8c", 0.1296, 0.3592, 0.2081], ["O", "8c", 0.1299, 0.0984, 0.7688], ["O", "8c", 0.1417, 0.3066, 0.7604], ["O", "8c", 0.1888, 0.4809, 0.6866], ["O", "8c", 0.1993, 0.3356, 0.5574], ["O", "8c", 0.2427, 0.0054, 0.6137]], "relaxed_in": "r²SCAN", "starting_structure": "a measured one from the Crystallography Open Database"}, "ground_state": {"method": "r²SCAN", "program": "dft", "energy_above_hull_meV_per_atom": 0, "magnetic_order": "none"}, "notes_on_the_results": {"notes": ["Holes, whose edge lies at the zone-boundary point k = (0, 1, 0): 5.06 mₑ along a, 10.8 along c and 92 along b, with a harmonic mean of 9.98. Their density-of-states mass, with all bands and valleys, is 10.9 mₑ. At the edge's own wavevector, the next band lies 0.10 eV lower. Among the states within 0.1 eV of the edge, that vertical distance falls to zero."]}, "run_times": {"this_property": ["r²SCAN single point with band energies, 6 runs (60 atoms, 16 k-points): from 12 s (bands at 1 k-point) to 7.1 min (bands at 320 k-points) on 16 vCPUs (AMD EPYC), summing to 17 min.", "BoltzTraP2, band interpolation and Boltzmann transport (60 atoms, 13 bands, 196 irreducible k-points): 4 s on 4 vCPUs (AMD EPYC).", "Together these used 4.4 vCPU-hours."]}}